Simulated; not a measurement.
{"formula": "Gd2HfO5", "space_group": "C2/c", "property": "refractive index and optical absorption", "method": {"name": "r²SCAN by independent particles, moved to HSE06's gap, without excitons, local fields, phonons or spin–orbit coupling", "program": "dft", "known_error": "We have no test on magnets, and in our tests on 54 other crystals with direct gaps over 1.2 eV, it missed the refractive index measured below the gap by 3% on average."}, "notes": ["In a magnet one shift for all transitions is crude, and those within an ion's own shell, which colour many such crystals, are missing. r²SCAN misplaces the f levels of Gd, so the transitions from or to them are unreliable.", "The remaining notes are on the crystal's structure and ground state.", "The gap in r²SCAN is typically 20 to 30% too narrow, by our tests.", "r²SCAN can choose the wrong magnetic order, or give one to a crystal that really has none."], "caution": "The crystal's structure or ground state is in some doubt; see the notes after the results.", "structure": {"cell": {"a": 12.011, "b": 5.507, "c": 7.67, "beta": 113.87}, "sites": [["Gd", "8f", 0.1426, 0.4878, 0.2624], ["Hf", "4a", 0, 0, 0], ["O", "4e", 0, 0.1704, 0.25], ["O", "8f", 0.0761, 0.3221, 0.9624], ["O", "8f", 0.1711, 0.1599, 0.6421]], "relaxed_in": "r²SCAN", "starting_structure": "a calculated one from the Alexandria database"}, "values": {"refractive_index_at_long_wavelengths": 1.97, "electronic_permittivity": 3.9, "refractive_index_at_589_nm": 2.01, "refractive_index_at_589_nm_by_polarisation": {"nearly perpendicular to the ab plane": 1.97, "at 7° from a": 2.02, "along b": 2.03}, "birefringence_at_long_wavelengths": 0.059, "birefringence_at_589_nm": 0.062, "abbe_number": 44, "onset_of_direct_absorption_at_1_per_μm_eV": 6.12, "onset_above_band_gap_eV": 0.2, "onset_of_direct_absorption_at_10_per_μm_eV": 6.3, "direct_absorption_at_589_nm_per_μm": 0, "efficiency_of_an_ideal_solar_cell_0.5_μm_thick_by_direct_absorption_percent": 0.0}, "ground_state": {"method": "r²SCAN", "program": "dft", "energy_above_hull_meV_per_atom": 60, "magnetic_order": "antiferromagnetic"}, "notes_on_the_results": {"notes": ["Every transition is moved up by 1.23 eV, which makes the least direct gap 6.05 eV, as in HSE06. The band gap in HSE06 is 5.92 eV, and without phonons nothing is absorbed between the two.", "The transition across r²SCAN's least direct gap, at Γ, is weak: its Kane energy 2|p|²/m is 0.56 eV, as a mean over polarisations. That is summed over the 2 transitions within about 0.03 eV of the lowest. The first transition at that point whose mean Kane energy is 1 eV or more lies 0.98 eV higher.", "Some polarisation reaches 1 per μm at 6.08 eV, and at 6.16 eV all of them do, a spread of 0.08 eV. The first polarisation lies at 13° from a and the last at 42° from c, 85° apart.", "Up to 13 eV, the mean ε₂, smoothed, has a peak of 6.0 at 8.4 eV.", "The onsets share the error of HSE06's gap. In our tests on crystals other than halides to which it gave 4 to 6 eV, HSE06 missed 14 measured band gaps by 0.4 eV on average, nearly always too narrow, and 28 edges of absorption by as much, either way.", "The remaining notes are on the crystal's structure and ground state.", "Another structure of this formula, one from the Materials Project in space group Pnma, lies 11 meV per atom below the crystal."]}, "run_times": {"this_property": ["HSE06 single point with band energies (16 atoms, 30 k-points, bands at 7 k-points, spin-polarised): 67 s on 16 vCPUs (AMD EPYC).", "r²SCAN single point with independent-particle optics, 2 runs (16 atoms, 200 k-points, spin-polarised): 75 s (1 k-point for the optics, 90 empty bands) and 13 min (108 empty bands) on 16 vCPUs (AMD EPYC).", "Together these used 4.0 vCPU-hours."]}}